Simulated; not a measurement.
{"formula": "Sc2HfN2", "space_group": "R-3m", "property": "phonon-limited electrical resistivity", "method": {"name": "An attempt at harmonic phonons and their coupling to the electrons by linear response in r²SCAN, without spin–orbit coupling, and then at the Boltzmann equation, whose result our own script scales to the converged plasma energy", "program": "dft", "known_error": "In our tests it gave 0.35 to 1.6 times the measured resistivities of 37 compounds, and typically 0.85 times."}, "notes": ["The DFT code relaxed the crystal again in r²SCAN, where its volume is the same. Linear response gave its harmonic phonons and their coupling to the electrons, on a mesh that stands for a supercell 12 Å wide. The electrons' smearing of 0.4 eV, with which the phonons were calculated, can hide a weak charge-density wave. For the sums over the Fermi surface, the phonons and their coupling were interpolated onto a much denser mesh."], "caution": "Some of these results are doubtful; see the notes after them.", "values": {"resistivity_300K_microohm_cm": null}, "structure": {"cell": {"a": 3.211, "c": 23.782}, "sites": [["Sc", "6c", 0, 0, 0.2274], ["Hf", "3a", 0, 0, 0], ["N", "6c", 0, 0, 0.3877]], "relaxed_in": "r²SCAN", "starting_structure": "a calculated one from the Alexandria database"}, "ground_state": {"method": "r²SCAN", "program": "dft", "energy_above_hull_meV_per_atom": 81, "magnetic_order": "antiferromagnetic"}, "notes_on_the_results": {"notes": ["No value is given. The ground state has moments, which a run in PBEsol didn't keep, and this calculation is of the crystal without them.", "The run's numbers follow all the same. They may be far off.", "By the Boltzmann equation, phonons give a perfect crystal 37.6 μΩ cm at 300 K, as the inverse of its mean conductivity. It is 31.6 in the plane of a and b, and 60.2 along c.", "Carriers, in r²SCAN: a plasma energy of 2.93 eV, 0.57 states per eV per atom at the Fermi level, and a root mean square speed of 0.29 × 10⁶ m/s. The plasma energy is a root mean square over directions. It is 3.23 in the plane of a and b, and 2.21 along c. The density of states is averaged over much less than 0.1 eV, and a mean over that range differs from it.", "Scattering: λ = 0.27, and λ_tr = 0.33 with each collision counted by how much it turns the current. Half of λ_tr comes from phonons under 28.3 meV. The lifetime, by Drude's formula, is 15.2 fs.", "In μΩ cm, the resistivity is 1207 λ_tr over the square of the plasma energy in eV, times 0.85 for how fully 300 K excites the phonons, and times 0.94 for the rest: the current favours the states that scatter least, and the bands change within kT of the Fermi level. With only the temperature and the phonons' excitation changed, as in Ziman's formula, it rises by 0.430% per K at 300 K, and falls to 3.46 μΩ cm at 77 K, where that formula errs high. Half of the resistivity at 77 K comes from phonons under 18.3 meV.", "The mean free path, weighted by the current, is 6.10 nm. A square wire 8 nm wide along the best of three directions at right angles would have 49.2 μΩ cm, if its walls scatter every electron diffusely. Wires in other directions may differ: in our two tests on cubic metals, they gave up to 7% more in NiAl, and about twice as much in ReO₃.", "By Drude's formula, the resistivity is scaled from the plasma energy on the Fermi surface's mesh to the converged one. The mean free path isn't scaled, and its change with the mesh isn't given. With an eighth of the points on the mesh for the Fermi surface, the resistivity comes out within 1%, and the wire's differs by under 1%. The full mesh's density of states is within 3% of the converged one. The phonons' own mesh wasn't refined. The phonons were calculated directly at none of the wavevectors that would double the primitive cell, so an instability there could be missed.", "The remaining notes are on the crystal's structure and ground state.", "Only some starts reach its moments, and DFT often gives such a metal moments that the real one lacks, so this one's may not be real."]}, "run_times": {"this_property": ["r²SCAN single point, 2 runs (5 atoms): 5 s (144 k-points) and 10 s (1,350 k-points) on 4 vCPUs (AMD EPYC).", "r²SCAN relaxation (5 atoms, 675 k-points, 5 steps): 11 s on 4 vCPUs (AMD EPYC).", "r²SCAN DFPT electron–phonon coupling with its ground state, Boltzmann resistivity and Eliashberg equations (5 atoms, 675 k-points, 25-point q-mesh, 12,800-point fine k- and q-mesh): 22 min on 60 vCPUs (Intel Xeon).", "Together these used 22 vCPU-hours."]}}